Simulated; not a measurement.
{"formula": "Cs2Zn3S4", "space_group": "Ibam", "property": "phonon spectrum", "method": {"name": "harmonic phonons by finite displacements in r²SCAN+rVV10", "program": "The DFT code for the forces and phonopy 4.13 for the interpolation, with our own scripts for the force constants and sums", "known_error": "In our tests of r²SCAN on insulators without moments, the highest optical frequency at Γ, without any longitudinal shift, was typically 1.3% from the measured one (91 crystals) and the entropy at 298 K 1.2% (62), with nine in ten within about 6 and 4%, but one soft polar mode was 30% too low."}, "notes": ["The force constants are from frozen waves at 5 distinct wavevectors, on a superlattice that is at least 11 Å across.", "The LO–TO splitting is from Born charges and ε∞ found by perturbation theory with r²SCAN.", "The sums over the modes are given whether or not the crystal survives to each temperature, and leave out anharmonicity and thermal expansion.", "An instability between the calculated wavevectors could be missed, as could a weak one to a uniform strain.", "The Debye temperature is that of a Debye spectrum with the same mean frequency, and can lie far from the usual one, which rests on the sound waves.", "The dispersion's lines are in the reciprocal axes of the conventional cell, and run from Γ up to the wave that doubles the primitive cell. A point with * is interpolated, which is least sure for the lowest branches, and can make a real mode imaginary. At ζ = 0 the longitudinal modes have their shift for that direction.", "Wavevectors q are in the reciprocal axes of the conventional cell.", "The remaining notes are on the crystal's structure and ground state.", "The gap in r²SCAN+rVV10 is typically 20 to 30% too narrow, by our tests."], "values": {"has_imaginary_modes": false, "highest_frequency_cm-1": 336, "optical_frequencies_at_gamma_cm-1": [52, 52, 54, 56, 58, 59, 63, 65, 72, 74, 76, 80, 90, 91, 92, 97, 100, 101, 101, 102, 104, 108, 117, 131, 157, 159, 161, 189, 192, 199, 200, 201, 212, 222, 230, 256, 263, 265, 268, 268, 274, 282, 282, 284, 304, 305, 313, 313, 314, 315, 336], "frequencies_at_zone_boundary_cm-1": {"q = (0, 1/2, 1/2)": [33, 33, 41, 41, 54, 54, 63, 63, 64, 64, 70, 70, 71, 71, 76, 76, 89, 89, 96, 96, 100, 100, 105, 105, 111, 111, 147, 147, 159, 159, 190, 190, 201, 201, 215, 215, 228, 228, 259, 259, 265, 265, 280, 280, 285, 285, 293, 293, 313, 313, 315, 315, 331, 331], "q = (0, 0, 1)": [44, 46, 47, 51, 52, 55, 57, 59, 60, 68, 68, 70, 75, 77, 77, 82, 84, 87, 96, 98, 99, 100, 101, 103, 108, 116, 131, 156, 158, 162, 188, 192, 199, 200, 201, 216, 223, 232, 258, 260, 261, 265, 279, 282, 282, 283, 286, 303, 314, 315, 317, 321, 325, 330], "q = (1/2, 1/2, 0)": [47, 50, 51, 51, 54, 54, 57, 59, 59, 67, 67, 70, 71, 79, 86, 87, 95, 97, 99, 102, 102, 106, 110, 110, 111, 112, 124, 125, 143, 145, 196, 197, 205, 206, 209, 210, 226, 229, 250, 256, 260, 261, 278, 283, 286, 291, 300, 303, 304, 306, 309, 312, 329, 335], "q = (1/2, 0, 1/2)": [48, 48, 52, 52, 53, 53, 59, 59, 64, 64, 72, 72, 80, 80, 84, 84, 87, 87, 96, 96, 102, 102, 110, 110, 115, 115, 128, 128, 144, 144, 196, 196, 207, 207, 210, 210, 228, 228, 255, 255, 258, 258, 276, 276, 293, 293, 301, 301, 303, 303, 313, 313, 332, 332]}, "dispersion_cm-1": {"(ζ, 0, 0)": {"ζ = 0": [0, 0, 0, 52, 53, 54, 56, 57, 59, 63, 69, 72, 74, 76, 80, 90, 92, 92, 97, 100, 101, 101, 102, 104, 108, 117, 131, 157, 159, 161, 189, 192, 200, 201, 212, 222, 225, 230, 256, 263, 265, 268, 268, 277, 282, 282, 304, 305, 313, 313, 314, 315, 330, 336], "ζ = 1/2*": [48, 48, 53, 53, 53, 55, 58, 59, 61, 65, 72, 73, 79, 80, 83, 85, 85, 90, 92, 97, 102, 103, 109, 111, 114, 115, 127, 129, 143, 145, 196, 197, 206, 207, 209, 210, 226, 229, 252, 254, 260, 261, 273, 279, 290, 295, 300, 301, 302, 304, 311, 314, 329, 335], "ζ = 1": [44, 46, 47, 51, 52, 55, 57, 59, 60, 68, 68, 70, 75, 77, 77, 82, 84, 87, 96, 98, 99, 100, 101, 103, 108, 116, 131, 156, 158, 162, 188, 192, 199, 200, 201, 216, 223, 232, 258, 260, 261, 265, 279, 282, 282, 283, 286, 303, 314, 315, 317, 321, 325, 330]}, "(0, ζ, 0)": {"ζ = 0": [0, 0, 0, 52, 53, 54, 56, 58, 59, 63, 65, 74, 74, 76, 80, 90, 91, 92, 97, 100, 101, 101, 102, 104, 108, 117, 131, 157, 159, 161, 189, 192, 199, 201, 212, 222, 229, 230, 256, 263, 268, 268, 274, 282, 282, 284, 288, 305, 313, 313, 314, 315, 328, 336], "ζ = 1/2*": [32, 33, 50, 50, 50, 53, 53, 56, 63, 64, 67, 72, 74, 74, 76, 83, 85, 86, 96, 97, 100, 100, 105, 105, 110, 112, 147, 148, 159, 160, 189, 191, 201, 201, 211, 219, 226, 230, 258, 261, 261, 267, 280, 281, 284, 287, 291, 296, 309, 313, 315, 324, 325, 333], "ζ = 1": [44, 46, 47, 51, 52, 55, 57, 59, 60, 68, 68, 70, 75, 77, 77, 82, 84, 87, 96, 98, 99, 100, 101, 103, 108, 116, 131, 156, 158, 162, 188, 192, 199, 200, 201, 216, 223, 232, 258, 260, 261, 265, 279, 282, 282, 283, 286, 303, 314, 315, 317, 321, 325, 330]}, "(0, 0, ζ)": {"ζ = 0": [0, 0, 0, 52, 53, 54, 56, 57, 59, 63, 65, 72, 74, 76, 80, 91, 92, 97, 100, 101, 101, 102, 104, 108, 110, 117, 131, 157, 159, 161, 189, 193, 199, 200, 201, 212, 222, 230, 256, 263, 265, 268, 274, 282, 282, 283, 284, 304, 313, 313, 314, 315, 326, 336], "ζ = 1/2*": [25, 26, 41, 51, 54, 56, 57, 57, 59, 63, 65, 68, 74, 74, 84, 88, 88, 96, 99, 100, 100, 101, 102, 103, 109, 117, 131, 156, 159, 162, 188, 193, 199, 200, 201, 214, 223, 231, 257, 261, 263, 270, 274, 282, 282, 283, 285, 303, 314, 314, 316, 317, 325, 334], "ζ = 1": [44, 46, 47, 51, 52, 55, 57, 59, 60, 68, 68, 70, 75, 77, 77, 82, 84, 87, 96, 98, 99, 100, 101, 103, 108, 116, 131, 156, 158, 162, 188, 192, 199, 200, 201, 216, 223, 232, 258, 260, 261, 265, 279, 282, 282, 283, 286, 303, 314, 315, 317, 321, 325, 330]}}, "density_of_states": {"bin_width_cm-1": 20, "percent_of_modes": [0, 2, 13, 12, 12, 9, 3, 5, 0, 4, 7, 4, 4, 7, 6, 8, 5]}, "mean_frequency_cm-1": 165, "mean_frequency_by_element_cm-1": {"Cs": 63, "Zn": 145, "S": 232}, "debye_temperature_of_the_mean_frequency_K": 317, "widest_gap_cm-1": 26, "branch_groups": [{"branches": 30, "range_cm-1": [0, 162], "kinetic_energy_percent": {"Zn": 44, "Cs": 40, "S": 16}}, {"branches": 8, "range_cm-1": [188, 232], "kinetic_energy_percent": {"S": 79, "Zn": 21}}, {"branches": 16, "range_cm-1": [250, 336], "kinetic_energy_percent": {"S": 80, "Zn": 20}}], "zero_point_energy_meV_per_atom": 30.7, "vibrational_free_energy_meV_per_atom": {"50 K": 30, "100 K": 25, "200 K": 2, "298 K": -30, "600 K": -174, "1000 K": -423}, "vibrational_entropy_J_per_K_mol_atoms": {"50 K": 5.6, "100 K": 14.3, "200 K": 27.5, "298 K": 36.5, "600 K": 53.3, "1000 K": 65.9}, "isochoric_heat_capacity_J_per_K_mol_atoms": {"50 K": 9.1, "100 K": 16.0, "200 K": 21.6, "298 K": 23.3, "600 K": 24.5, "1000 K": 24.8}, "isochoric_specific_heat_at_298_K_J_per_g_K": 0.355, "mean_on_site_force_constant_N_per_m": {"Cs": 34, "Zn": 104, "S": 113}, "rms_displacement_along_one_axis_at_298_K_Å": {"Cs": 0.133, "Zn": 0.112, "S": 0.107}, "rms_displacement_along_one_axis_at_0_K_Å": {"Cs": 0.047, "Zn": 0.048, "S": 0.054}, "rms_displacement_by_axis_at_298_K_Å": {"Cs": {"a": 0.134, "b": 0.126, "c": 0.138}, "Zn": {"a": 0.106, "b": 0.111, "c": 0.118}, "S": {"a": 0.105, "b": 0.106, "c": 0.11}}}, "structure": {"cell": {"a": 5.785, "b": 11.265, "c": 13.848}, "sites": [["Cs", "8j", 0.2337, 0.3796, 0], ["Zn", "4a", 0, 0, 0.25], ["Zn", "8g", 0, 0.2743, 0.25], ["S", "16k", 0.2213, 0.1329, 0.1561]], "relaxed_in": "r²SCAN+rVV10", "starting_structure": "a calculated one from the Materials Project"}, "ground_state": {"method": "r²SCAN+rVV10", "program": "dft", "energy_above_hull_meV_per_atom": 0, "magnetic_order": "none"}, "notes_on_the_results": {"notes": ["The optical frequencies at Γ are without the shift of the longitudinal modes, which takes none above the highest.", "The zone's boundary is listed only where a wave doubles the cell. The softest mode there has 56% of its kinetic energy on Cs, 26% on Zn and 18% on S. Cs moves furthest."]}, "run_times": {"this_property": ["r²SCAN+rVV10 single point, 68 runs: from 7 s (18 atoms, 64 k-points) to 69 s (36 atoms, 32 k-points) on 16 vCPUs, summing to 31 min.", "r²SCAN DFPT permittivity and Born charges with their ground state (18 atoms, 24 k-points, further k-points of its own for the field's response): 26 s on 16 vCPUs (AMD EPYC).", "phonopy, phonon spectrum and thermal properties from given force constants (18 atoms): 6 s on 4 vCPUs (AMD EPYC).", "phonopy, phonon density of states from given force constants (18 atoms): 3 s on 4 vCPUs (AMD EPYC).", "phonopy, phonon dispersion from given force constants (18 atoms): 2 s on 4 vCPUs (AMD EPYC).", "Together these used 8.3 vCPU-hours."]}}